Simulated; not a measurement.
{"formula": "ZnGeN2", "space_group": "Pna2_1", "property": "relaxed structure and ground state", "method": {"name": "vdW-DF2", "program": "VASP 6.6.1", "in_general": "The crystal is relaxed with density functional theory in VASP, a plane-wave PAW code, using vdW-DF2, a nonlocal van der Waals functional, with spin. DFT starts from a learned potential's guess (PET-MAD or PET-OMat) where that lies near the starting structure, and from the starting structure too where the guess goes far. A few collinear magnetic orders are tried wherever a moment survives, and the relaxation keeps the starting symmetry unless such an order lowers it. All this is at 0 K, for perfectly ordered crystals, without zero-point energy, spin–orbit coupling or a Hubbard U. VASP gives the energies, forces and stresses, and our own optimiser moves the atoms and the cell, with the stress corrected for the finite cutoff."}, "structure": {"cell": {"a": 5.63, "b": 6.63, "c": 5.37}, "sites": [["Zn", "4a", 0.0845, 0.125, 0], ["Ge", "4a", 0.0762, 0.6254, 0.0007], ["N", "4a", 0.0666, 0.6105, 0.3596], ["N", "4a", 0.0981, 0.1396, 0.392]], "relaxed_in": "vdW-DF2", "starting_structure": "a measured one from the Crystallography Open Database", "before_relaxation": {"space_group": "Pna2_1", "cell": {"a": 5.454, "b": 6.441, "c": 5.194}, "sites": [["Zn", "4a", 0.083, 0.12, 0], ["Ge", "4a", 0.083, 0.625, 0], ["N", "4a", 0.07, 0.615, 0.365], ["N", "4a", 0.095, 0.14, 0.385]]}}, "values": {"volume_Å3_per_atom": 12.53, "density_g_per_cm3": 5.5, "formation_energy_eV_per_atom": -0.088, "band_gap_eV": 1.18, "least_direct_gap_eV": 1.18, "magnetic_order": "none"}, "measured": ["Measured at an unlisted temperature: a = 5.454 Å, b = 6.441 Å and c = 5.194 Å (Wintenberger et al., Materials Research Bulletin 8, 1049, 1973; COD 1528213). The relaxed volume is 9.9% larger. In the measured cell, the relaxed fractional coordinates put every atom within 0.05 Å of its measured place."], "notes_on_the_results": {"notes": ["Relaxed ZnGeN₂: space group Pna2_1, 16 atoms in the primitive cell, 12.53 Å³ per atom, 5.50 g/cm³", "Neighbours: Zn has 4 N (1 at 2.09 and 3 at 2.11 Å) [ZnN₄ tetrahedron, angles 107 to 114°]. Ge has 4 N (1 at 1.91 and 3 at 1.93 Å) [GeN₄ tetrahedron]. N1 has 2 Ge at 1.91 and 1.93 Å and 2 Zn at 2.09 and 2.11 Å. N2 has 2 Ge at 1.93 Å and 2 Zn at 2.11 Å. The shortest Zn–Ge distance is 3.23 Å, Ge–Ge 3.26 Å and Zn–Zn 3.27 Å.", "Formation energy: −0.088 eV per atom, from hcp Zn (space group P6_3/mmc), Ge (space group Fd-3m) and N₂ molecules.", "Magnetism: no moments survive from a start with parallel spins.", "Band gap (vdW-DF2): 1.18 eV, direct, at Γ."]}, "run_times": {"this_calculation": ["VASP, vdW-DF2 single point, 2 runs (16 atoms): 50 s (36 k-points, spin-polarised, light settings) and 1.7 min (96 k-points) on 32 vCPUs (AMD EPYC).", "The learned potential PET-OMat, finite-difference Hessian to precondition DFT's relaxation (16 atoms): 12 s on 4 vCPUs (AMD EPYC).", "VASP, vdW-DF2 relaxation (16 atoms, 36 k-points, 3 steps): 2.0 min on 32 vCPUs (AMD EPYC).", "VASP, vdW-DF2 single point with band energies (16 atoms, 48 k-points, bands at 94 k-points): 2.2 min on 32 vCPUs (AMD EPYC).", "Together these used 3.6 vCPU-hours."]}}